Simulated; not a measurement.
{"formula": "K2CaZr(C2O4)4·8H2O", "space_group": "I-4", "property": "band gap under pressure", "method": {"name": "r²SCAN+rVV10, from cells of slightly less and more volume with the shape and atoms relaxed, at 0 K", "program": "dft", "known_error": "In our tests of r²SCAN on nine mostly stiff crystals without moments, the gap's dE/d ln V was on average 1.0 eV from the measured one and its dE/dP 7 meV per GPa, though a soft crystal's error per GPa can be many times that."}, "notes": ["The remaining notes are on the crystal's structure and ground state.", "The gap in r²SCAN+rVV10 is typically 20 to 30% too narrow, by our tests."], "caution": "Some of these results are doubtful; see the notes after them.", "structure": {"cell": {"a": 11.293, "c": 8.663}, "sites": [["K", "2a", 0, 0, 0], ["K", "2c", 0, 0.5, 0.25], ["Ca", "2b", 0, 0, 0.5], ["Zr", "2d", 0, 0.5, 0.75], ["H", "8g", 0.0921, 0.2589, 0.9904], ["H", "8g", 0.0913, 0.7543, 0.2624], ["H", "8g", 0.1689, 0.2502, 0.139], ["H", "8g", 0.1682, 0.7488, 0.1125], ["C", "8g", 0.0016, 0.7219, 0.5467], ["C", "8g", 0.0073, 0.2314, 0.7122], ["O", "8g", 0.0067, 0.6102, 0.5368], ["O", "8g", 0.0037, 0.7938, 0.4389], ["O", "8g", 0.0052, 0.3129, 0.8154], ["O", "8g", 0.0159, 0.1244, 0.7342], ["O", "8g", 0.1484, 0.2082, 0.0436], ["O", "8g", 0.147, 0.7048, 0.206]], "relaxed_in": "r²SCAN+rVV10", "starting_structure": "a calculated one from the Materials Project"}, "values": {"gap_slope_with_pressure_meV_per_GPa": 2.5, "gap_slope_with_log_volume_eV": -0.08, "least_direct_gap_slope_with_log_volume_eV": -0.04, "hydrostatic_bulk_modulus_GPa": 31.1}, "ground_state": {"method": "r²SCAN+rVV10", "program": "dft", "energy_above_hull_meV_per_atom": 35, "band_gap_eV": 3.6, "magnetic_order": "none"}, "notes_on_the_results": {"notes": ["With 2% less and more volume (steps of 0.02 in ln V), and the shape and atoms relaxed, the pressure changes by +0.66 and −0.59 GPa, which is a bulk modulus of 31.1 GPa. Each 1% of volume changes a by 0.20% and c by 0.59%.", "The r²SCAN+rVV10 gap changes by +1 meV when squeezed and by −2 meV when stretched, so dE/d ln V is −0.08 eV and dE/dP is 2.5 meV per GPa.", "The least direct gap changes by 0 meV when squeezed and by −1 meV when stretched, so its dE/d ln V is −0.04 eV and its dE/dP is 1.2 meV per GPa.", "Its elastic constants didn't settle whether the structure is mechanically stable, and these results are for it with its symmetry kept.", "A slope of under 1 eV in the volume is within the method's error, so even its sign is unsure."]}, "run_times": {"this_property": ["r²SCAN+rVV10 relaxation in a fixed cell, 5 runs (52 atoms, 96 k-points): from 26 s (2 steps) to 67 s (7 steps) on 16 vCPUs (AMD EPYC), summing to 4.3 min.", "r²SCAN+rVV10 single point with band energies, 3 runs (52 atoms, 3×3×3 k-mesh, bands at 10 k-points): 12 to 15 s each on 16 vCPUs (AMD EPYC), summing to 40 s.", "Together these used 79 vCPU-minutes."]}}